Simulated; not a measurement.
{"series": "A molecule breaks one of a surface atom's bonds (the proton's relay: none; the surface: Si(111), with one H on each top Si atom; the site: 1; the bond: to *Si (a back bond); the atom's end groups: I₂; the atom's bonds to the solid: 2; the earlier steps: 1 × HI)", "what_changes": "the etchant", "about": "These values are gathered from the members' own records, and the series may have further members that aren't given here. A pair of members is compared in the methods that have both. The methods disagree on it if two put it in opposite orders, each by more than any stated margin, and it's otherwise too close to tell if one is within that margin. Signs are counted likewise. A percentage is null where the mean size is within the margin. Agreement between methods doesn't show that they're right.", "quantities": [{"quantity": "the adsorption energy, in eV", "methods_and_checks": [{"for": ["HI"], "about": "Plane-wave PAW DFT on slabs in VASP 6.6.1, with no zero-point terms. A learned potential proposed the structures, r²SCAN+rVV10 converged them, and any other method is a single point on those. Where 17 saddles from the same search were set against experiments, mostly for small molecules on silicon and metals, r²SCAN+rVV10's energy from the gas was off by 0.38 eV on average (70% of their mean size), and too low in 16. Against seven measured activation energies of eliminations from silanes, halodisilanes and germanes in the gas, r²SCAN+rVV10 with zero-point terms was off by 0.18 eV on average (8%), and missed our mark on the changes between like reactions (0.28 eV off, or about 100% of their mean size). On those molecules ωB97M-V (7%) and CCSD(T) (5%) met our marks. The highest step of one atom's removal didn't predict the measured activation energies of eight whole etches of Si and SiO₂, and missed our mark. Three of those, all by halogens or their atoms, had a stage for which no path to a stable product was found, and the other five were off by 0.8 eV on average (about 80%). These checks, and any counts of repeated searches, are from calculations in our DFT code, another code. The quickest 26 of 28 steps that were searched afresh in both codes had the same sort of outcome, though in one a search found only a part of the path. Their r²SCAN+rVV10 barriers and other energies differed by a mean 0.018 eV (under 2%), and by at most 0.05 eV but for two reaction energies (0.13 and 0.28 eV), whose searches probably found different products. The other 2 weren't compared. RPBE has no dispersion term, so can put a state that dispersion binds, as it does a large adsorbed molecule, far too high. The methods' agreement is therefore also counted without it."}, {"for": ["I₂"], "about": "Plane-wave PAW DFT on slabs in VASP 6.6.1, with no zero-point terms. A learned potential proposed the structures, r²SCAN+rVV10 converged them, and any other method is a single point on those. Where 17 saddles from the same search were set against experiments, mostly for small molecules on silicon and metals, r²SCAN+rVV10's energy from the gas was off by 0.38 eV on average (70% of their mean size), and too low in 16. Against seven measured activation energies of eliminations from silanes, halodisilanes and germanes in the gas, r²SCAN+rVV10 with zero-point terms was off by 0.18 eV on average (8%), and missed our mark on the changes between like reactions (0.28 eV off, or about 100% of their mean size). On those molecules ωB97M-V (7%) and CCSD(T) (5%) met our marks. The highest step of one atom's removal didn't predict the measured activation energies of eight whole etches of Si and SiO₂, and missed our mark. Three of those, all by halogens or their atoms, had a stage for which no path to a stable product was found, and the other five were off by 0.8 eV on average (about 80%). These checks, and any counts of repeated searches, are from calculations in our DFT code, another code. The quickest 26 of 28 steps that were searched afresh in both codes had the same sort of outcome, though in one a search found only a part of the path. Their r²SCAN+rVV10 barriers and other energies differed by a mean 0.018 eV (under 2%), and by at most 0.05 eV but for two reaction energies (0.13 and 0.28 eV), whose searches probably found different products. The other 2 weren't compared. RPBE has no dispersion term, so can put a state that dispersion binds, as it does a large adsorbed molecule, far too high. The methods' agreement is therefore also counted without it. A value “on a cluster” is a hybrid's on the slab, corrected to the named method on a cluster that is cut from it, and so isn't independent of that hybrid's."}], "members": [{"member": "HI", "note": "Its own record lists a doubt.", "r²SCAN+rVV10": -0.24, "HSE06-D3(BJ)": -0.36, "rev-vdW-DF2": -0.28, "RPBE": 0.05}, {"member": "I₂", "note": "Its own record lists a doubt. In its product one of the etchant's halogens bridges two atoms.", "r²SCAN+rVV10": -0.56, "HSE06-D3(BJ)": -0.72, "rev-vdW-DF2": -0.64, "RPBE": 0.03, "ωB97M-V on a cluster": -0.52}], "agreement": {"margin": 0.03, "all methods but RPBE and ωB97M-V on a cluster": {"on_each_member's_sign": {"agree": 2, "disagree": 0}, "on_each_pair's_order": {"agree": 1, "disagree": 0}}, "all methods": {"on_each_member's_sign": {"agree": 0, "disagree": 1, "too_close_to_tell": 1}, "on_each_pair's_order": {"agree": 0, "disagree": 0, "too_close_to_tell": 1}}, "HSE06-D3(BJ) against r²SCAN+rVV10": {"on_each_member's_sign": {"agree": 2, "disagree": 0}, "on_each_pair's_order": {"agree": 1, "disagree": 0}, "mean_difference": -0.14, "mean_absolute_difference_as_percent_of_the_mean_size": 35.0, "mean_absolute_difference_in_changes_between_members_as_percent_of_their_mean_size": 12.5}, "rev-vdW-DF2 against r²SCAN+rVV10": {"on_each_member's_sign": {"agree": 2, "disagree": 0}, "on_each_pair's_order": {"agree": 1, "disagree": 0}, "mean_difference": -0.06, "mean_absolute_difference_as_percent_of_the_mean_size": 15.0, "mean_absolute_difference_in_changes_between_members_as_percent_of_their_mean_size": 12.5}, "RPBE against r²SCAN+rVV10": {"on_each_member's_sign": {"agree": 0, "disagree": 1, "too_close_to_tell": 1}, "on_each_pair's_order": {"agree": 0, "disagree": 0, "too_close_to_tell": 1}, "mean_difference": 0.44, "mean_absolute_difference_as_percent_of_the_mean_size": 110.0, "mean_absolute_difference_in_changes_between_members_as_percent_of_their_mean_size": 93.8}}}, {"quantity": "the reaction energy, in eV", "methods_and_checks": [{"for": ["HI"], "about": "Plane-wave PAW DFT on slabs in VASP 6.6.1, with no zero-point terms. A learned potential proposed the structures, r²SCAN+rVV10 converged them, and any other method is a single point on those. Where 17 saddles from the same search were set against experiments, mostly for small molecules on silicon and metals, r²SCAN+rVV10's energy from the gas was off by 0.38 eV on average (70% of their mean size), and too low in 16. Against seven measured activation energies of eliminations from silanes, halodisilanes and germanes in the gas, r²SCAN+rVV10 with zero-point terms was off by 0.18 eV on average (8%), and missed our mark on the changes between like reactions (0.28 eV off, or about 100% of their mean size). On those molecules ωB97M-V (7%) and CCSD(T) (5%) met our marks. The highest step of one atom's removal didn't predict the measured activation energies of eight whole etches of Si and SiO₂, and missed our mark. Three of those, all by halogens or their atoms, had a stage for which no path to a stable product was found, and the other five were off by 0.8 eV on average (about 80%). These checks, and any counts of repeated searches, are from calculations in our DFT code, another code. The quickest 26 of 28 steps that were searched afresh in both codes had the same sort of outcome, though in one a search found only a part of the path. Their r²SCAN+rVV10 barriers and other energies differed by a mean 0.018 eV (under 2%), and by at most 0.05 eV but for two reaction energies (0.13 and 0.28 eV), whose searches probably found different products. The other 2 weren't compared. RPBE has no dispersion term, so can put a state that dispersion binds, as it does a large adsorbed molecule, far too high. The methods' agreement is therefore also counted without it."}, {"for": ["I₂"], "about": "Plane-wave PAW DFT on slabs in VASP 6.6.1, with no zero-point terms. A learned potential proposed the structures, r²SCAN+rVV10 converged them, and any other method is a single point on those. Where 17 saddles from the same search were set against experiments, mostly for small molecules on silicon and metals, r²SCAN+rVV10's energy from the gas was off by 0.38 eV on average (70% of their mean size), and too low in 16. Against seven measured activation energies of eliminations from silanes, halodisilanes and germanes in the gas, r²SCAN+rVV10 with zero-point terms was off by 0.18 eV on average (8%), and missed our mark on the changes between like reactions (0.28 eV off, or about 100% of their mean size). On those molecules ωB97M-V (7%) and CCSD(T) (5%) met our marks. The highest step of one atom's removal didn't predict the measured activation energies of eight whole etches of Si and SiO₂, and missed our mark. Three of those, all by halogens or their atoms, had a stage for which no path to a stable product was found, and the other five were off by 0.8 eV on average (about 80%). These checks, and any counts of repeated searches, are from calculations in our DFT code, another code. The quickest 26 of 28 steps that were searched afresh in both codes had the same sort of outcome, though in one a search found only a part of the path. Their r²SCAN+rVV10 barriers and other energies differed by a mean 0.018 eV (under 2%), and by at most 0.05 eV but for two reaction energies (0.13 and 0.28 eV), whose searches probably found different products. The other 2 weren't compared. RPBE has no dispersion term, so can put a state that dispersion binds, as it does a large adsorbed molecule, far too high. The methods' agreement is therefore also counted without it. A value “on a cluster” is a hybrid's on the slab, corrected to the named method on a cluster that is cut from it, and so isn't independent of that hybrid's."}], "members": [{"member": "HI", "note": "Its own record lists a doubt. It's to the lowest product found.", "r²SCAN+rVV10": -0.28, "HSE06-D3(BJ)": -0.29, "rev-vdW-DF2": -0.28, "RPBE": 0.16}, {"member": "I₂", "note": "Its own record lists a doubt. It's to the lowest product found.", "r²SCAN+rVV10": 0.18, "HSE06-D3(BJ)": 0.0, "rev-vdW-DF2": 0.08, "RPBE": 1.0}], "agreement": {"margin": 0.03, "all methods but RPBE": {"on_each_member's_sign": {"agree": 1, "disagree": 0, "too_close_to_tell": 1}, "on_each_pair's_order": {"agree": 1, "disagree": 0}}, "all methods": {"on_each_member's_sign": {"agree": 0, "disagree": 1, "too_close_to_tell": 1}, "on_each_pair's_order": {"agree": 1, "disagree": 0}}, "HSE06-D3(BJ) against r²SCAN+rVV10": {"on_each_member's_sign": {"agree": 1, "disagree": 0, "too_close_to_tell": 1}, "on_each_pair's_order": {"agree": 1, "disagree": 0}, "mean_difference": -0.095, "mean_absolute_difference_as_percent_of_the_mean_size": 41.3, "mean_absolute_difference_in_changes_between_members_as_percent_of_their_mean_size": 37.0}, "rev-vdW-DF2 against r²SCAN+rVV10": {"on_each_member's_sign": {"agree": 2, "disagree": 0}, "on_each_pair's_order": {"agree": 1, "disagree": 0}, "mean_difference": -0.05, "mean_absolute_difference_as_percent_of_the_mean_size": 21.7, "mean_absolute_difference_in_changes_between_members_as_percent_of_their_mean_size": 21.7}, "RPBE against r²SCAN+rVV10": {"on_each_member's_sign": {"agree": 1, "disagree": 1}, "on_each_pair's_order": {"agree": 1, "disagree": 0}, "mean_difference": 0.63, "mean_absolute_difference_as_percent_of_the_mean_size": 273.9, "mean_absolute_difference_in_changes_between_members_as_percent_of_their_mean_size": 82.6}}}]}